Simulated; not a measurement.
{"formula": "C8H6ClNO4", "space_group": "P-1", "property": "band gap", "method": {"name": "HSE06, without phonons or spin–orbit coupling, but for the values that name the coupling", "program": "dft", "known_error": ""}, "notes": ["HSE06's band edges were sought on its k-mesh, at points where the ground state's bands lie at or near their edges, and where its own levels pointed to a narrower gap. So a place that symmetry doesn't fix is usually taken from those bands, and is only rough.", "Coordinates of k are in the reciprocal axes of the conventional cell."], "structure": {"cell": {"a": 7.151, "b": 7.137, "c": 9.527, "alpha": 96.97, "beta": 95.94, "gamma": 119.22}, "sites": [["C", "2i", 0.0614, 0.3081, 0.1984], ["C", "2i", 0.1131, 0.7228, 0.9167], ["C", "2i", 0.1158, 0.8033, 0.0576], ["C", "2i", 0.2056, 0.4143, 0.4461], ["C", "2i", 0.2756, 0.6774, 0.8867], ["C", "2i", 0.2832, 0.844, 0.1663], ["C", "2i", 0.4391, 0.713, 0.9962], ["C", "2i", 0.4462, 0.7986, 0.1371], ["H", "2i", -0.008, 0.8403, 0.0832], ["H", "2i", 0.1669, 0.4784, 0.5409], ["H", "2i", 0.1885, 0.2553, 0.4518], ["H", "2i", 0.2759, 0.616, 0.7773], ["H", "2i", 0.3693, 0.529, 0.4316], ["H", "2i", 0.4337, 0.3195, 0.028], ["O", "2i", 0.0474, 0.39, 0.3273], ["O", "2i", 0.1126, 0.8777, 0.3513], ["O", "2i", 0.2008, 0.2626, 0.1777], ["O", "2i", 0.4617, 0.0978, 0.3775], ["N", "2i", 0.287, 0.9465, 0.3101], ["Cl", "2i", 0.3479, 0.1638, 0.7319]], "relaxed_in": "r²SCAN+rVV10", "starting_structure": "a measured one from the Crystallography Open Database"}, "values": {"band_gap_eV": 3.99, "gap_type": "indirect", "valence_top_at": "zone-boundary point k = (0, 0.5, 0)", "conduction_bottom_at": "zone-boundary point k = (0.5, −0.5, 0.5)", "least_direct_gap_eV": 4.08, "least_direct_gap_at": "near k = (0.44, 0.17, −0.42)", "band_gap_with_spin_orbit_eV": 3.99}, "ground_state": {"method": "r²SCAN+rVV10", "program": "dft", "energy_above_hull_meV_per_atom": 428, "band_gap_eV": 3.11, "magnetic_order": "none"}, "notes_on_the_results": {"notes": ["Spin–orbit coupling doesn't change the gap in r²SCAN on this structure, and so is taken not to change HSE06's.", "The remaining notes are on the crystal's structure and ground state.", "Its volume ends 9% smaller than in the measured structure from which it began. The calculation leaves out thermal and zero-point expansion."]}, "run_times": {"this_property": ["HSE06 single point with band energies (40 atoms, 18 k-points, bands at 7 k-points): 29 s on 16 vCPUs (AMD EPYC).", "r²SCAN single point, 2 runs (40 atoms): 8 s (32 k-points) and 14 s (100 k-points) on 16 vCPUs (AMD EPYC).", "r²SCAN single point with band energies, 2 runs (40 atoms, 32 k-points): 11 s (bands at 52 k-points) and 19 s (bands at 106 k-points) on 16 vCPUs (AMD EPYC).", "r²SCAN+SOC single point with band energies (40 atoms, 32 k-points, with a search for the band edges over many further k-points): 27 s on 16 vCPUs (AMD EPYC).", "Together these used 29 vCPU-minutes.", "Of these, the runs added for a study of the band edges with spin–orbit coupling (methods run: r²SCAN, r²SCAN+SOC) used 21 vCPU-minutes.", "A calculation may also rest on runs that weren't added for it."]}}